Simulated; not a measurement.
{"formula": "ZrNiPtZn", "space_group": "F-43m", "property": "optical response and colour of a metal", "method": {"name": "r²SCAN", "program": "dft", "known_error": "In our tests on 21 metals, its reflectance near 633 nm missed the measured one by 4 percentage points in the median, but by 19 to 28 in copper, TiN and AuAl₂, and in an earlier test by 38 in VN."}, "notes": ["The spectrum is that of independent particles, without local fields or spin–orbit coupling. The free electrons' damping isn't calculated, but taken as 0.1 eV. The transitions between bands are smeared by 0.1 eV, and their lifetimes, which would smooth peaks and dips, are left out.", "A reflectance is a flat surface's at normal incidence, and the colour is that of its mirror reflection in daylight. They and ε are means over polarisations. The film is free-standing and has that mean ε, and the sunlight is AM1.5G. The sphere is far smaller than the wavelength, and a value for a range is a mean over photon energy. The dip is the lowest clear local minimum from 390 to 750 nm, and its place is only rough.", "These are the figures of the magnetic order that is given, and can change much with that order. The plasma energy and colour can be far off if the moments are false. Its magnetic order, with its orbitals, has less symmetry than the structure, and so adds to any difference between polarisations. Domains, or warmth, would average that part out.", "The lowest plasmon is taken as the first energy at which ε₁ rises through zero with an ε₂ under 2, or under 5 if that zero is sharp. The strongest peak of energy loss can lie far higher. Over 8 eV ε₁ often grazes zero, so the plasmon can be many eV wide, and another zero could have counted. Its energy hasn't been tested against measurement."], "caution": "The crystal's structure or ground state is in some doubt; see the notes after the results.", "structure": {"cell": {"a": 6.26}, "sites": [["Zr", "4a", 0, 0, 0], ["Ni", "4c", 0.25, 0.25, 0.25], ["Pt", "4d", 0.75, 0.75, 0.75], ["Zn", "4b", 0.5, 0.5, 0.5]], "relaxed_in": "r²SCAN", "starting_structure": "a calculated one from the Open Quantum Materials Database"}, "values": {"unscreened_plasma_energy_of_free_electrons_eV": 3.19, "lowest_plasmon_eV": 14.29, "interband_onset_eV": null, "reflectance_percent": {"450 nm": 45, "550 nm": 40, "633 nm": 40, "650 nm": 42}, "permittivity_at_633_nm": {"ε1": 1.6, "ε2": 10}, "dip_in_reflectance": {"wavelength_nm": 580, "reflectance_percent": 38}, "interband_ε2": {"0.5 eV": 153, "0.75 eV": 104, "1 eV": 33, "1.25 eV": 14, "1.5 eV": 11, "2 eV": 10, "3 eV": 12, "5 eV": 11}, "colour_CIELAB": {"L*": 70, "a*": -1, "b*": -5, "C*": 5}, "sunlight_absorbed_by_an_opaque_piece_percent": 42, "daylight_through_a_10_nm_film_percent": 35, "width_of_hyperbolic_range_eV": null, "absorption_of_a_small_sphere_in_water_um2_per_um3": {"400 to 700 nm": 16, "700 to 1350 nm": 7.8}, "mean_interband_ε2_from_800_to_2500_nm": 56}, "ground_state": {"method": "r²SCAN", "program": "dft", "energy_above_hull_meV_per_atom": 82, "magnetic_order": "antiferromagnetic"}, "notes_on_the_results": {"notes": ["The free electrons' plasma energy is 3.19 eV (3.3 at 35° from a, 3.3 at 45° from c and 3.0 at 55° from a). The mean ε₁ first rises through zero at 0.23 eV, but with an ε₂ of 143 that is too damped to count as a plasmon. The lowest zero that is sharp, or has little loss, is the plasmon at 14.29 eV.", "Up to 8 eV, the mean ε₂ of the transitions between bands has local peaks of 153 at 0.5 eV, 15 at 2.6 eV, 17 at 4.5 eV and 10 at 6.6 eV. It is already over 1 at 0.3 eV, the lowest energy that is looked at, so no onset is given. A clear window, in which it stays under 1 just above the plasmon, is looked for only where the plasmon lies under 5 eV.", "Between 0.5 and 5 eV, a small sphere of it in water absorbs with its most prominent peak at 1.90 eV, where its cross-section for each volume is 17 μm² per μm³ and ε is 0.00 + 11i for the polarisation that absorbs most. By 5 eV that cross-section has risen further, to 49. The sphere's plasmon needs ε₁ near −3.5 and a small ε₂.", "From 1.82 eV to 1.89 eV, ε₁ is negative for one polarisation and positive for another. But to count as hyperbolic it has to be larger in size than ε₂ in both, and no such range is 0.05 eV wide. Within that stretch it comes nearest at 1.87 eV, where ε is −0.57 + 11i at 35° from b and 0.63 + 11i at 55° from a.", "The order of its spins splits polarisations that the structure makes alike, so its contrast between polarisations and any hyperbolic range may owe something to that order, and aren't given as values.", "The remaining notes are on the crystal's structure and ground state.", "Only some starts reach its moments, and DFT often gives such a metal moments that the real one lacks, so this one's may not be real."]}, "run_times": {"this_property": ["r²SCAN single point with independent-particle optics (8 atoms, 1,728 k-points, 129 bands, k·p interpolation between the k-points, spin-polarised): 2.1 min on 16 vCPUs (Intel Xeon)."]}}